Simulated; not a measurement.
{"formula": "Ni2ZrSi", "space_group": "P6_3/mmc", "property": "electric field gradients and quadrupole couplings", "method": {"name": "r²SCAN", "program": "our DFT code", "known_error": "In our tests on 74 crystals, none a known magnet or with a U, 83 quadrupole couplings lay typically 10% from the measured ones, but small ones can be far off, and in four salts with nearly degenerate d orbitals Fe's Mössbauer splittings were mostly 1.6 to 3 times too large."}, "notes": ["The gradients are for atoms at rest. Vzz is the tensor's principal value of largest size. A coupling is the size of eQVzz/h, for the isotope's tabulated quadrupole moment Q (Stone, IAEA, INDC(NDS)-0833, 2021).", "The gradient at Ni is less sure than the known error says. In our repeats of gradients over 0.3 × 10²¹ V/m² that passed our other checks, our DFT code's and VASP's sizes differed by over a quarter at 17 of 48 sites of Ni and 12 of 44 of Ir, against 4% of all others.", "The gradients are those of the magnetic state, whose order, uneven filling of the orbitals or slight distortion can give a site a gradient or an asymmetry that the structure's symmetry forbids. Where it makes a site's atoms differ, the largest is given. An NQR line leaves out the hyperfine field of that order, which would split it."], "caution": "Some of these results are doubtful; see the notes after them.", "structure": {"cell": {"a": 3.948, "c": 8.135}, "sites": [["Ni", "4f", "1/3", "2/3", 0.58], ["Zr", "2c", "1/3", "2/3", 0.25], ["Si", "2a", 0, 0, 0]], "relaxed_in": "r²SCAN", "starting_structure": "a calculated one from the Alexandria database"}, "values": {"sites": {"Ni": {"Vzz_1e21_V_per_m2": -0.26, "asymmetry": 0.0, "Vzz_axis": "along c", "isotope": "61Ni", "quadrupole_coupling_size_MHz": 1.03, "highest_NQR_line_MHz": 0.517}, "Zr": {"Vzz_1e21_V_per_m2": -4.89, "asymmetry": 0.0, "isotope": "91Zr", "quadrupole_coupling_size_MHz": 20.8, "highest_NQR_line_MHz": 6.24}, "Si": {"Vzz_1e21_V_per_m2": 4.03, "asymmetry": 0.0}}}, "ground_state": {"method": "r²SCAN", "program": "our DFT code", "energy_above_hull_meV_per_atom": 44, "magnetic_order": "ferromagnetic", "kind_of_order_is_decided_in_this_method": false}, "notes_on_the_results": {"notes": ["At Ni, a coarser mesh of k-points changes the gradient by 7%.", "By Löwdin's projections, Ni's d orbitals hold 8.84 electrons, and dxy + dx²−y² − (dxz + dyz)/2 − dz² is −0.03, with z along the axis of Vzz. These counts move charge from anions to cations, so they compare only between sites with like neighbours, and to about 0.03 electron. A positive imbalance makes Vzz more positive, but uneven p orbitals, which aren't counted, often outweigh it.", "At Zr and Si, a coarser mesh of k-points may change the gradient by up to a quarter, or by 0.04 × 10²¹ V/m² where it is small.", "The remaining notes are on the crystal's structure and ground state.", "The magnetic order is undecided, since the lowest states are too close to rank with confidence. DFT often gives a metal weak moments that the real one lacks, so this one's may not be real."]}, "run_times": {"this_property": ["Our DFT code, r²SCAN single point with electric field gradients, 2 runs (8 atoms, spin-polarised): 36 s (2,048 k-points) and 67 s (4,410 k-points) on 16 vCPUs (AMD EPYC).", "Our DFT code, r²SCAN single point (8 atoms, 1,014 k-points, spin-polarised): 70 s on 4 vCPUs (AMD EPYC).", "Together these used 32 vCPU-minutes."]}}